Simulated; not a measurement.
{"formula": "Ti3WIr2", "space_group": "Cmmm", "property": "electric field gradients and quadrupole couplings", "method": {"name": "r²SCAN", "program": "dft", "known_error": "These runs use's own PAW data, which differ from the ground state's."}, "notes": ["The gradients are for atoms at rest. Vzz is the tensor's principal value of largest size. A coupling is the size of eQVzz/h, for the isotope's tabulated quadrupole moment Q (Stone, IAEA, INDC(NDS)-0833, 2021). A site's number counts its element's sites in the structure's order.", "Spin–orbit coupling is left out, which can move the gradients at and beside W and Ir. In our tests it moved some heavy elements' by next to nothing, and Bi's in Bi₂Se₃ by over half.", "We haven't compared a gradient at W with measurement, so the known error doesn't cover it."], "caution": "Some of these results are doubtful; see the notes after them.", "structure": {"cell": {"a": 4.403, "b": 13.183, "c": 3.109}, "sites": [["Ti", "2a", 0, 0, 0], ["Ti", "4i", 0, 0.3357, 0], ["W", "2c", 0.5, 0, 0.5], ["Ir", "4j", 0, 0.1683, 0.5]], "relaxed_in": "r²SCAN", "starting_structure": "a guess, made by putting other elements into another crystal's structure, and relaxing or resizing it with learned potentials"}, "values": {"sites": {"Ti1": {"Vzz_1e21_V_per_m2": -1.96, "asymmetry": 0.74, "isotope": "49Ti", "quadrupole_coupling_size_MHz": 11.7, "highest_NQR_line_MHz": 2.36}, "Ti2": {"Vzz_1e21_V_per_m2": 1.38, "asymmetry": 0.5, "isotope": "49Ti", "quadrupole_coupling_size_MHz": 8.24, "highest_NQR_line_MHz": 1.72}, "W": {"Vzz_1e21_V_per_m2": -26.2, "asymmetry": 0.1}, "Ir": {"Vzz_1e21_V_per_m2": 17.4, "asymmetry": 0.08, "Vzz_axis": "along c", "isotope": "191Ir", "quadrupole_coupling_size_MHz": 344, "highest_NQR_line_MHz": 172}}}, "ground_state": {"method": "r²SCAN", "program": "dft", "energy_above_hull_meV_per_atom": 0, "magnetic_order": "none"}, "notes_on_the_results": {"notes": ["By Löwdin's projections in the DFT code, Ir's d orbitals hold 7.97 electrons, and dxy + dx²−y² − (dxz + dyz)/2 − dz² is +0.01, with z along the axis of Vzz. These counts move charge from anions to cations, so they compare only between sites with like neighbours, and to about 0.03 electron. A positive imbalance makes Vzz more positive, but uneven p orbitals, which aren't counted, often outweigh it.", "The gradient at Ir is less sure than the known error says.", "At Ti1, Ti2 and W, a coarser mesh of k-points may change the gradient by up to a quarter, or by 0.04 × 10²¹ V/m² where it is small."]}, "run_times": {"this_property": ["r²SCAN single point with electric field gradients (6 atoms, 4,500 k-points): 3.4 min on 4 vCPUs (Intel Xeon).", "r²SCAN single point with electric field gradients on a coarser k-mesh as a check (6 atoms, 2,112 k-points): 31 s on 4 vCPUs (Intel Xeon).", "r²SCAN single point (6 atoms, 972 k-points): 26 s on 4 vCPUs (AMD EPYC).", "Together these used 17 vCPU-minutes."]}}